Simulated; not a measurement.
{"formula": "CuN3", "space_group": "I4_1/amd", "property": "relaxed structure and ground state", "method": {"name": "OFR2", "program": "VASP 6.6.1", "in_general": "The crystal is relaxed with density functional theory in VASP, a plane-wave PAW code, using OFR2, a meta-GGA functional that takes the density's Laplacian in place of the orbitals' kinetic energy, with spin. DFT starts from a learned potential's guess (PET-MAD or PET-OMat) where that lies near the starting structure, and from the starting structure too where the guess goes far. A few collinear magnetic orders are tried wherever a moment survives, and the relaxation keeps the starting symmetry unless such an order lowers it. All this is at 0 K, for perfectly ordered crystals, without zero-point energy, spin–orbit coupling, a Hubbard U or long-range dispersion forces. VASP gives the energies, forces and stresses, and our own optimiser moves the atoms and the cell, with the stress corrected for the finite cutoff. In our tests 14 of 17 magnets with up to four atoms gave a result, for 4 to 38 core-hours each, and most larger ones hadn't after three hours on 16 CPUs. Its stress missed its energy's slope by enough to move the volumes of elemental H, Mn and Fe by 4 to 5%, and its forces on Zr were noisy by up to 0.08 eV/Å. Two elements that it doesn't take here converged in it to energies that seem too low by over 0.1 eV per atom, and a compound could do the same.", "caveats": ["In our tests this functional took one or more elements, which it isn't run on, to energies that seem too low by over 0.1 eV per atom. A compound could do the same."]}, "structure": {"origin_choice": 2, "cell": {"a": 7.965, "c": 5.763}, "sites": [["Cu", "8c", 0, 0, 0], ["N", "8d", 0, 0, 0.5], ["N", "16h", 0, 0.0702, 0.6831]], "relaxed_in": "OFR2", "starting_structure": "a measured one from the Crystallography Open Database", "before_relaxation": {"space_group": "I4_1/a", "origin_choice": 2, "cell": {"a": 8.653, "c": 5.594}, "sites": [["Cu", "8c", 0, 0, 0], ["N", "8d", 0, 0, 0.5], ["N", "16f", 0.077, 0.077, 0.375]]}}, "values": {"volume_Å3_per_atom": 11.43, "density_g_per_cm3": 3.84, "formation_energy_eV_per_atom": 0.586, "band_gap_eV": 0.8, "least_direct_gap_eV": 0.82, "magnetic_order": "none"}, "measured": ["The calculation began from the structure of COD 2310148 (Wilsdorf, Acta Crystallographica, 1948, doi:10.1107/S0365110X48000314)."], "notes_on_the_results": {"notes": ["Relaxed CuN₃: space group I4_1/amd, 16 atoms in the primitive cell, 11.43 Å³ per atom, 3.84 g/cm³", "The crystal began in space group I4_1/a with 16 atoms in the primitive cell, and ended within 0.03 Å of this higher symmetry.", "Neighbours: Cu has 6 N (2 at 1.91 and 4 at 2.48 Å, the nearest two 180° apart) [2 more N at 2.88 Å]. N1 has 2 N at 1.19 Å (180° apart). N2 has 1 N at 1.19 Å and 3 Cu (1 at 1.91 and 2 at 2.48 Å). The shortest Cu–Cu distance is 3.16 Å.", "DFT ends in this structure both from the starting structure and from a learned potential's guess.", "Formation energy: 0.586 eV per atom, from fcc Cu (space group Fm-3m) and N₂ molecules.", "Magnetism: no moments survive from a start with parallel spins.", "Band gap (OFR2): 0.80 eV, indirect, from Γ to a point near k = (0, 0, 0.56). The least direct gap is 0.82 eV, at Γ. Here k is in the reciprocal axes of the conventional cell."]}, "run_times": {"this_calculation": ["The learned potential PET-MAD, first guess at the structure, which DFT may not use (16 atoms): 13 s on 4 vCPUs (Intel Xeon).", "VASP, OFR2 single point, 2 runs (16 atoms, 32 k-points, spin-polarised, light settings): 3.3 to 3.4 min each on 4 vCPUs (AMD EPYC).", "VASP, OFR2 single point, 2 runs (16 atoms, 192 k-points): 2.5 to 2.7 min each on 16 vCPUs (AMD EPYC).", "The learned potential PET-OMat, finite-difference Hessian to precondition DFT's relaxation, 5 runs (16 atoms): 9 to 12 s each on 4 vCPUs (AMD EPYC), summing to 52 s.", "VASP, OFR2 relaxation, 5 runs (16 atoms): from 3.5 min (32 k-points, 3 steps) to 16 min (3×3×3 k-mesh, 22 steps) on 16 vCPUs (AMD EPYC), summing to 40 min.", "VASP, OFR2 single point with band energies (16 atoms, 108 k-points, bands at 115 k-points): 4.8 min on 16 vCPUs (AMD EPYC).", "Together these used 14 vCPU-hours."]}}